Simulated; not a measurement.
{"formula": "ZnO", "space_group": "P6_3mc", "property": "point defect", "of": {"defect": "Al on Zn's site"}, "method": {"name": "HSE06 supercell at one k-point, with the atoms relaxed from where r²SCAN left them after a search in PBEsol, and corrected for its size, with r²SCAN's changes of energy in a larger supercell of 140 atoms", "program": "VASP 6.6.1, with our DFT code for the band gap and the permittivities, and pydefect 0.10.1 for the correction", "known_error": "Twenty donors' levels were 0.13 eV from measured ones on average, but the eight deeper than 0.1 eV were 0.3 off and the worst 1.2; those tests had no larger supercell and no relaxation in the hybrid."}, "notes": ["Charges from +1 to −1 were calculated, in a supercell of 72 atoms whose images lie 9.7 Å apart. There, at one mean-value k-point, away from Γ, VASP relaxed eight defect structures with PBEsol, and then, with r²SCAN, the best at each charge that the defect held. A relaxation stops, often at its first step in the second functional, once it is predicted to gain under 4 meV more in the first or 8 meV in the second, and that gain is counted. One that runs out of steps may have up to 50 meV left. The size correction (after Kumagai and Oba) uses a static permittivity of 8.8 to 9.7 by axis.", "A DX centre isn't ruled out, since the search has missed that deep state of charge −1 in other such donors. Only the nearest neighbours are listed, so longer bonds may be left out.", "The remaining notes are on the crystal's structure and ground state.", "The gap of an oxide of Zn, Cd, In or tetravalent Sn in r²SCAN is often half the real one."], "caution": "Some of these results are doubtful; see the notes after them.", "values": {"host_band_gap_eV": 2.53, "stable_charges": [1, 0], "further_charges_may_be_stable": true, "transition_levels": [{"charges": "+1/0", "above_valence_band_eV": 2.49, "below_conduction_band_eV": 0.03, "kind": "shallow donor"}]}, "measured": ["Measured on ZnO (P63mc): defect level below the conduction band 53 meV (for Al, donor, two-electron satellite photoluminescence).", "Measured on ZnO (P63mc): defect level below the conduction band 55 meV (for Al, donor, Zn site).", "Measured on ZnO (wurtzite, P63mc): defect level below the conduction band 53 meV (for Al, donor, Zn site).", "Measured on ZnO (wurtzite, P63mc): defect level below the conduction band 51.6 meV (for Al, donor, Zn site, liquid-helium temperature)."], "structure": {"cell": {"a": 3.235, "c": 5.212}, "sites": [["Zn", "2b", "1/3", "2/3", 0], ["O", "2b", "1/3", "2/3", 0.3795]], "relaxed_in": "r²SCAN", "starting_structure": "a measured one from the Crystallography Open Database"}, "ground_state": {"method": "r²SCAN", "program": "our DFT code", "energy_above_hull_meV_per_atom": 0, "magnetic_order": "none"}, "notes_on_the_results": {"notes": ["VASP then relaxed the perfect cell and two of the defect's structures in HSE06, on the same lattice. The perfect cell's atoms hardly moved. The valence-band top is the perfect cell's highest level, moved by r²SCAN's step from its k-point to the true top, and the gap of 2.5 eV is HSE06's by our DFT code.", "With r²SCAN, VASP also relaxed the states that are stable or nearly so in a larger supercell, of 140 atoms whose images lie 12.4 Å apart, and corrected them likewise. That changed their energies by −0.04 eV at +1. HSE06 wasn't run in that cell, and its energies at those charges are given the same changes.", "As the Fermi level rises through the gap, the defect's charge goes from +1 to 0. (+1/0) is shallow: no deeper state of its electron was found, and a hydrogen-like model with a calculated band mass of 0.2 free-electron masses binds it by roughly 0.034 eV. No negative state was found to be stable in the gap.", "Counting from the valence-band top, the study from r²SCAN's energies, in the same gap, has (+1/0) shallow, about 0.034 eV from the conduction-band bottom by a hydrogen-like model.", "At a charge of +1, it has 4 O at 1.79 Å, where Zn had 4 O at 1.97 Å.", "In HSE06 some of the charge is in a band at a charge of 0, so that state is left out.", "The defect's own relaxation in HSE06 gained 0.01 eV at +1.", "These further numbers aren't settled. A state at a charge of 0 isn't counted, since some of the charge is in a band. If it is counted, then by HSE06's own states, at +1 and 0, (+1/0) lies 0.50 eV inside the conduction band. The energy of so spread an electron depends on the cell. At its one k-point, the perfect crystal's lowest empty level lies 0.88 eV above the conduction-band bottom, and the electron gains up to 0.15 eV by exchange with itself.", "A shallow level's depth isn't the hybrid's own, since the model takes its mass and permittivity from the study in r²SCAN. HSE06 often makes so wide a gap too narrow, by a few tenths of an eV or, in the widest, by over 2 eV, so levels may lie further from one edge or both than is given, and one just inside the true gap may be missed."]}, "run_times": {"this_property": ["Our DFT code, r²SCAN single point (4 atoms, 245 k-points): 4 s on 4 vCPUs (Intel Xeon Platinum 8488C).", "Our DFT code, HSE06 single point with band energies (4 atoms, 405 k-points, bands at 1 k-point): 16 s on 16 vCPUs (AMD EPYC).", "Our DFT code, r²SCAN single point with band energies (4 atoms, 486 k-points, bands at 4 k-points): 6 s on 4 vCPUs (Intel Xeon Platinum 8488C).", "Our DFT code, r²SCAN DFPT Γ-point phonons, permittivity and Born charges with their ground state (4 atoms, 600 k-points, 600-point k-mesh for the density and further k-points of its own for the field's response): 44 s on 4 vCPUs (Intel Xeon).", "pydefect, finite-size charge corrections, 9 runs: 2 to 4 s each on 4 vCPUs, summing to 22 s.", "Its runs, timed or not, include those on the perfect crystal, and the semilocal search for the defect's structures."]}}